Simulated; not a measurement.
{"material": "amorphous Al₀.₅La₀.₅O₀.₉₁N₀.₃₉ on GaN", "family": "amorphous insulators on GaN and silicon carbide", "design": {"channel": "GaN", "host": "Al", "guest": "La", "share": 0.5, "nitrogen": 0.3}, "what": "one periodic stack of amorphous Al₀.₅La₀.₅O₀.₉₁N₀.₃₉ and GaN(0001), with two interfaces", "formula": "Al25Ga120La25H18N142O51", "method": "Quenched from the melt with the learned potential PET-MAD, and partly relaxed in r²SCAN with the channel's inner planes held. The barriers use this stack's line-up, HSE06 edges for the channel, and dielectric-dependent PBE0 edges for the vibrating glass. The channel is two mirrored halves, whose backs are capped with hydrogen and face each other across a gap.", "check_against_measurements": {"summary": "Barriers for holes were compared with 18 photoemission values from three groups, mostly of simple oxides on GaN. A change of insulator within one group's values was 0.63 eV off, against 1.03 eV for predicting no change, but among the metal oxides alone it was hardly better than predicting no change. Barriers for electrons failed the same check (1.6 eV off, no better than no change), and oxynitrides, the interface's own dipole and the other properties are unchecked.", "properties": {"barrier for holes": {"bar": "missed, with an error in a change of 0.63 eV, where 0.5 was allowed and predicting no change gives 1.03", "least_change_taken_as_resolved": "0.65 eV"}}, "failed": {"barrier for electrons": "an error in a change of 1.63 eV, against a bar of 0.50 and 1.60 for predicting no change"}}, "known_limit": "Against 12 measured cases on GaN and SiC, ten of this method's conduction edges were within about 0.8 eV, as often high as low. MgO's was about 3 eV too low, and that of an oxide of Al and Ti 1.5 eV too high. So a change in the barrier for electrons between insulators was no better than predicting none.", "caveats": ["By our own rule, a cell is partly crystallised if its cations' strongest Bragg peak is over half a perfect crystal's. Glassy ones have 0.15 to 0.4 of it, and some lie between.", "The hybrid's gaps of these glasses can miss those of real films by about 2 eV either way. Silica's is 9.9 eV against a measured 8.9 (Afanas'ev and Stesmans, 2000), and MgO's barriers on GaN are 2.3 eV for holes and 0.1 for electrons, against a measured 1.2 and 2.8 (Supardan and colleagues, 2019)."], "against_photoemission": "This very pair wasn't compared. In the check's Al₂O₃ on GaN, the insulator's conduction edge over the channel's valence edge is 0.13 eV above the median of 3 series of measurements (whose values span 0.8 eV), and the barrier for holes is within 0.1 eV of the median of 2 series of measurements (whose values span 0.8 eV). In the check's Al₀.₆₄Ti₀.₃₆O₁.₆₈ on GaN, the insulator's conduction edge over the channel's valence edge is 1.55 eV above one group's measured value, and the barrier for holes is 0.66 eV above one group's measured value. In the check's La₂O₃ on GaN, the barrier for holes is 0.97 eV below one group's measured value. Nitrogen moves the valence edge, and this design may miss by another amount.", "quench_ps": 13.8, "partly_crystallised": false, "strongest_bragg_peak_of_the_cations": 0.224, "barriers_ev": {"electrons": 1.718, "holes": -0.643}, "r2scan_gap_at_one_k_point_ev": 0.936, "largest_force_left_ev_angstrom": 0.111, "structure_from_learned_potential": {"lattice_angstrom": [[9.567, 5.524, 0.0], [-9.567, 5.524, 0.0], [0.0, 0.0, 48.447]], "sites_fractional": [["Ga", 0.9968, 0.4955, 0.5835], ["Ga", 0.1616, 0.8316, 0.5796], ["Ga", 0.9897, 0.9896, 0.5815], ["Ga", 0.1547, 0.3247, 0.5824], ["Ga", 0.3388, 0.6624, 0.5774], ["Ga", 0.3327, 0.1623, 0.573], ["Ga", 0.4938, 0.4956, 0.5819], ["Ga", 0.6654, 0.8427, 0.5705], ["Ga", 0.5194, 0.9994, 0.5781], ["Ga", 0.6577, 0.3192, 0.5773], ["Ga", 0.8269, 0.6598, 0.5802], ["Ga", 0.8112, 0.1476, 0.5797], ["N", 0.1662, 0.6639, 0.568], ["N", 0.3388, 0.9956, 0.5682], ["N", 0.1608, 0.1577, 0.5681], ["N", 0.3255, 0.4877, 0.5668], ["N", 0.4936, 0.8281, 0.5618], ["N", 0.4965, 0.3337, 0.5658], ["N", 0.661, 0.6651, 0.5669], ["N", 0.8392, 0.0012, 0.5636], ["N", 0.6653, 0.1673, 0.5615], ["N", 0.8281, 0.4936, 0.5679], ["N", 0.9944, 0.8271, 0.5661], ["N", 0.9873, 0.3233, 0.5686], ["Ga", 0.1659, 0.6655, 0.5265], ["Ga", 0.3344, 0.9976, 0.5255], ["Ga", 0.1638, 0.166, 0.5258], ["Ga", 0.3323, 0.4976, 0.5261], ["Ga", 0.4978, 0.8328, 0.5228], ["Ga", 0.5012, 0.3351, 0.5248], ["Ga", 0.6661, 0.6646, 0.5254], ["Ga", 0.8363, 0.0026, 0.5239], ["Ga", 0.6673, 0.1671, 0.5233], ["Ga", 0.8339, 0.4991, 0.5265], ["Ga", 0.9989, 0.8328, 0.5258], ["Ga", 0.9977, 0.3323, 0.5272], ["N", 0.0, 0.5, 0.5123], ["N", 0.1667, 0.8333, 0.5123], ["N", 0.0, 0.0, 0.5123], ["N", 0.1667, 0.3333, 0.5123], ["N", 0.3333, 0.6667, 0.5123], ["N", 0.3333, 0.1667, 0.5123], ["N", 0.5, 0.5, 0.5123], ["N", 0.6667, 0.8333, 0.5123], ["N", 0.5, 0.0, 0.5123], ["N", 0.6667, 0.3333, 0.5123], ["N", 0.8333, 0.6667, 0.5123], ["N", 0.8333, 0.1667, 0.5123], ["Ga", 0.0, 0.5, 0.4719], ["Ga", 0.1667, 0.8333, 0.4719], ["Ga", 0.0, 0.0, 0.4719], ["Ga", 0.1667, 0.3333, 0.4719], ["Ga", 0.3333, 0.6667, 0.4719], ["Ga", 0.3333, 0.1667, 0.4719], ["Ga", 0.5, 0.5, 0.4719], ["Ga", 0.6667, 0.8333, 0.4719], ["Ga", 0.5, 0.0, 0.4719], ["Ga", 0.6667, 0.3333, 0.4719], ["Ga", 0.8333, 0.6667, 0.4719], ["Ga", 0.8333, 0.1667, 0.4719], ["N", 0.1667, 0.6667, 0.4587], ["N", 0.3333, 1.0, 0.4587], ["N", 0.1667, 0.1667, 0.4587], ["N", 0.3333, 0.5, 0.4587], ["N", 0.5, 0.8333, 0.4587], ["N", 0.5, 0.3333, 0.4587], ["N", 0.6667, 0.6667, 0.4587], ["N", 0.8333, 1.0, 0.4587], ["N", 0.6667, 0.1667, 0.4587], ["N", 0.8333, 0.5, 0.4587], ["N", 0.0, 0.8333, 0.4587], ["N", 1.0, 0.3333, 0.4587], ["Ga", 0.1667, 0.6667, 0.4183], ["Ga", 0.3333, 1.0, 0.4183], ["Ga", 0.1667, 0.1667, 0.4183], ["Ga", 0.3333, 0.5, 0.4183], ["Ga", 0.5, 0.8333, 0.4183], ["Ga", 0.5, 0.3333, 0.4183], ["Ga", 0.6667, 0.6667, 0.4183], ["Ga", 0.8333, 1.0, 0.4183], ["Ga", 0.6667, 0.1667, 0.4183], ["Ga", 0.8333, 0.5, 0.4183], ["Ga", 0.0, 0.8333, 0.4183], ["Ga", 1.0, 0.3333, 0.4183], ["N", 0.0, 0.5, 0.4051], ["N", 0.1667, 0.8333, 0.4051], ["N", 0.0, 0.0, 0.4051], ["N", 0.1667, 0.3333, 0.4051], ["N", 0.3333, 0.6667, 0.4051], ["N", 0.3333, 0.1667, 0.4051], ["N", 0.5, 0.5, 0.4051], ["N", 0.6667, 0.8333, 0.4051], ["N", 0.5, 0.0, 0.4051], ["N", 0.6667, 0.3333, 0.4051], ["N", 0.8333, 0.6667, 0.4051], ["N", 0.8333, 0.1667, 0.4051], ["Ga", 0.0, 0.5, 0.3647], ["Ga", 0.1667, 0.8333, 0.3647], ["Ga", 0.0, 0.0, 0.3647], ["Ga", 0.1667, 0.3333, 0.3647], ["Ga", 0.3333, 0.6667, 0.3647], ["Ga", 0.3333, 0.1667, 0.3647], ["Ga", 0.5, 0.5, 0.3647], ["Ga", 0.6667, 0.8333, 0.3647], ["Ga", 0.5, 0.0, 0.3647], ["Ga", 0.6667, 0.3333, 0.3647], ["Ga", 0.8333, 0.6667, 0.3647], ["Ga", 0.8333, 0.1667, 0.3647], ["N", 0.1667, 0.6667, 0.3515], ["N", 0.3333, 1.0, 0.3515], ["N", 0.1667, 0.1667, 0.3515], ["N", 0.3333, 0.5, 0.3515], ["N", 0.5, 0.8333, 0.3515], ["N", 0.5, 0.3333, 0.3515], ["N", 0.6667, 0.6667, 0.3515], ["N", 0.8333, 1.0, 0.3515], ["N", 0.6667, 0.1667, 0.3515], ["N", 0.8333, 0.5, 0.3515], ["N", 0.0, 0.8333, 0.3515], ["N", 1.0, 0.3333, 0.3515], ["H", 0.3333, 1.0, 0.3304], ["H", 0.1667, 0.1667, 0.3304], ["H", 0.3333, 0.5, 0.3304], ["H", 0.5, 0.8333, 0.3304], ["H", 0.6667, 0.6667, 0.3304], ["H", 0.6667, 0.1667, 0.3304], ["H", 0.8333, 0.5, 0.3304], ["H", 0.0, 0.8333, 0.3304], ["H", 1.0, 0.3333, 0.3304], ["Ga", 0.0042, 0.5057, 0.0025], ["Ga", 0.17, 0.8374, 0.0029], ["Ga", 0.0027, 0.0028, 0.9982], ["Ga", 0.1702, 0.3362, 0.9997], ["Ga", 0.3377, 0.6699, 0.9996], ["Ga", 0.339, 0.1736, 0.9974], ["Ga", 0.5057, 0.5045, 0.003], ["Ga", 0.669, 0.8373, 0.0011], ["Ga", 0.5049, 0.0064, 0.9993], ["Ga", 0.6706, 0.3389, 0.001], ["Ga", 0.8402, 0.6737, 0.9998], ["Ga", 0.8358, 0.1743, 0.0], ["N", 0.1739, 0.6709, 0.014], ["N", 0.3393, 0.0086, 0.0125], ["N", 0.1698, 0.1684, 0.0116], ["N", 0.3377, 0.5034, 0.0132], ["N", 0.5018, 0.8378, 0.0128], ["N", 0.5019, 0.3366, 0.0135], ["N", 0.6713, 0.6703, 0.0137], ["N", 0.8379, 0.0064, 0.0121], ["N", 0.6694, 0.1712, 0.0138], ["N", 0.8359, 0.5061, 0.0143], ["N", 0.0019, 0.8391, 0.014], ["N", 0.0047, 0.3365, 0.0132], ["Ga", 0.168, 0.6671, 0.0542], ["Ga", 0.3352, 0.0023, 0.0533], ["Ga", 0.1672, 0.1663, 0.0528], ["Ga", 0.3334, 0.5004, 0.0539], ["Ga", 0.4999, 0.8341, 0.0534], ["Ga", 0.4998, 0.3327, 0.0539], ["Ga", 0.668, 0.6673, 0.0542], ["Ga", 0.8348, 0.0014, 0.0532], ["Ga", 0.667, 0.1669, 0.0538], ["Ga", 0.8333, 0.5009, 0.0541], ["Ga", 0.9996, 0.8341, 0.0539], ["Ga", 0.0005, 0.3332, 0.0537], ["N", 0.0, 0.5, 0.0668], ["N", 0.1667, 0.8333, 0.0668], ["N", 0.0, 0.0, 0.0668], ["N", 0.1667, 0.3333, 0.0668], ["N", 0.3333, 0.6667, 0.0668], ["N", 0.3333, 0.1667, 0.0668], ["N", 0.5, 0.5, 0.0668], ["N", 0.6667, 0.8333, 0.0668], ["N", 0.5, 0.0, 0.0668], ["N", 0.6667, 0.3333, 0.0668], ["N", 0.8333, 0.6667, 0.0668], ["N", 0.8333, 0.1667, 0.0668], ["Ga", 0.0, 0.5, 0.1072], ["Ga", 0.1667, 0.8333, 0.1072], ["Ga", 0.0, 0.0, 0.1072], ["Ga", 0.1667, 0.3333, 0.1072], ["Ga", 0.3333, 0.6667, 0.1072], ["Ga", 0.3333, 0.1667, 0.1072], ["Ga", 0.5, 0.5, 0.1072], ["Ga", 0.6667, 0.8333, 0.1072], ["Ga", 0.5, 0.0, 0.1072], ["Ga", 0.6667, 0.3333, 0.1072], ["Ga", 0.8333, 0.6667, 0.1072], ["Ga", 0.8333, 0.1667, 0.1072], ["N", 0.1667, 0.6667, 0.1204], ["N", 0.3333, 1.0, 0.1204], ["N", 0.1667, 0.1667, 0.1204], ["N", 0.3333, 0.5, 0.1204], ["N", 0.5, 0.8333, 0.1204], ["N", 0.5, 0.3333, 0.1204], ["N", 0.6667, 0.6667, 0.1204], ["N", 0.8333, 1.0, 0.1204], ["N", 0.6667, 0.1667, 0.1204], ["N", 0.8333, 0.5, 0.1204], ["N", 0.0, 0.8333, 0.1204], ["N", 1.0, 0.3333, 0.1204], ["Ga", 0.1667, 0.6667, 0.1608], ["Ga", 0.3333, 1.0, 0.1608], ["Ga", 0.1667, 0.1667, 0.1608], ["Ga", 0.3333, 0.5, 0.1608], ["Ga", 0.5, 0.8333, 0.1608], ["Ga", 0.5, 0.3333, 0.1608], ["Ga", 0.6667, 0.6667, 0.1608], ["Ga", 0.8333, 1.0, 0.1608], ["Ga", 0.6667, 0.1667, 0.1608], ["Ga", 0.8333, 0.5, 0.1608], ["Ga", 0.0, 0.8333, 0.1608], ["Ga", 1.0, 0.3333, 0.1608], ["N", 0.0, 0.5, 0.174], ["N", 0.1667, 0.8333, 0.174], ["N", 0.0, 0.0, 0.174], ["N", 0.1667, 0.3333, 0.174], ["N", 0.3333, 0.6667, 0.174], ["N", 0.3333, 0.1667, 0.174], ["N", 0.5, 0.5, 0.174], ["N", 0.6667, 0.8333, 0.174], ["N", 0.5, 0.0, 0.174], ["N", 0.6667, 0.3333, 0.174], ["N", 0.8333, 0.6667, 0.174], ["N", 0.8333, 0.1667, 0.174], ["Ga", 0.0, 0.5, 0.2144], ["Ga", 0.1667, 0.8333, 0.2144], ["Ga", 0.0, 0.0, 0.2144], ["Ga", 0.1667, 0.3333, 0.2144], ["Ga", 0.3333, 0.6667, 0.2144], ["Ga", 0.3333, 0.1667, 0.2144], ["Ga", 0.5, 0.5, 0.2144], ["Ga", 0.6667, 0.8333, 0.2144], ["Ga", 0.5, 0.0, 0.2144], ["Ga", 0.6667, 0.3333, 0.2144], ["Ga", 0.8333, 0.6667, 0.2144], ["Ga", 0.8333, 0.1667, 0.2144], ["N", 0.1667, 0.6667, 0.2276], ["N", 0.3333, 1.0, 0.2276], ["N", 0.1667, 0.1667, 0.2276], ["N", 0.3333, 0.5, 0.2276], ["N", 0.5, 0.8333, 0.2276], ["N", 0.5, 0.3333, 0.2276], ["N", 0.6667, 0.6667, 0.2276], ["N", 0.8333, 1.0, 0.2276], ["N", 0.6667, 0.1667, 0.2276], ["N", 0.8333, 0.5, 0.2276], ["N", 0.0, 0.8333, 0.2276], ["N", 1.0, 0.3333, 0.2276], ["H", 0.3333, 1.0, 0.2487], ["H", 0.1667, 0.1667, 0.2487], ["H", 0.3333, 0.5, 0.2487], ["H", 0.5, 0.8333, 0.2487], ["H", 0.6667, 0.6667, 0.2487], ["H", 0.6667, 0.1667, 0.2487], ["H", 0.8333, 0.5, 0.2487], ["H", 0.0, 0.8333, 0.2487], ["H", 1.0, 0.3333, 0.2487], ["N", 0.4588, 0.8593, 0.7596], ["La", 0.2127, 0.1672, 0.8374], ["Al", 0.6758, 0.7757, 0.8802], ["Al", 0.3169, 0.6742, 0.7553], ["O", 0.005, 0.9899, 0.9588], ["O", 0.6002, 0.2412, 0.6124], ["O", 0.6688, 0.1171, 0.8506], ["O", 0.5198, 0.6766, 0.8609], ["La", 0.6581, 0.4122, 0.6466], ["Al", 0.2502, 0.9657, 0.8846], ["O", 0.1468, 0.8736, 0.8553], ["O", 0.1417, 0.0511, 0.7093], ["O", 0.358, 0.5782, 0.7827], ["O", 0.7245, 0.1162, 0.7679], ["La", 0.6397, 0.7716, 0.6289], ["La", 0.576, 0.4785, 0.8529], ["N", 0.672, 0.3474, 0.9616], ["O", 0.7034, 0.5312, 0.6916], ["La", 0.5498, 0.6326, 0.7095], ["O", 0.0824, 0.1061, 0.7603], ["Al", 0.7049, 0.3495, 0.8983], ["N", 0.1114, 0.8832, 0.9132], ["Al", 0.469, 0.4898, 0.7851], ["O", 0.3042, 0.4631, 0.9136], ["O", 0.6723, 0.8177, 0.9638], ["O", 0.0176, 0.5154, 0.6213], ["La", 0.9383, 0.6397, 0.7049], ["O", 0.4055, 0.324, 0.8041], ["O", 0.3258, 0.6089, 0.7223], ["O", 0.3777, 0.3976, 0.7006], ["O", 0.6968, 0.7367, 0.9139], ["O", 0.1481, 0.6157, 0.9006], ["O", 0.042, 0.3454, 0.7603], ["La", 0.9302, 0.1474, 0.789], ["O", 0.8994, 0.3173, 0.8216], ["La", 0.1893, 0.1701, 0.9226], ["O", 0.5144, 0.4971, 0.6203], ["La", 0.6153, 0.01, 0.6905], ["Al", 0.6122, 0.1064, 0.6323], ["O", 0.2775, 0.1398, 0.8803], ["Al", 0.5244, 0.3534, 0.9453], ["O", 0.457, 0.9691, 0.6491], ["La", 0.9133, 0.1695, 0.8621], ["O", 0.2262, 0.9256, 0.7542], ["La", 0.2847, 0.5708, 0.8734], ["O", 0.5174, 0.5153, 0.9574], ["Al", 0.9766, 0.4414, 0.7418], ["N", 0.7457, 0.9112, 0.7268], ["Al", 0.824, 0.8516, 0.753], ["N", 0.1233, 0.6228, 0.7574], ["N", 0.4526, 0.0517, 0.7101], ["O", 0.1931, 0.3564, 0.9618], ["Al", 0.5884, 0.0389, 0.8833], ["O", 0.6378, 0.2757, 0.8058], ["O", 0.1385, 0.3086, 0.6197], ["Al", 0.6838, 0.6818, 0.9478], ["Al", 0.083, 0.7603, 0.7673], ["Al", 0.9728, 0.8126, 0.631], ["N", 0.649, 0.8078, 0.6721], ["Al", 0.4528, 0.1908, 0.7969], ["O", 0.4373, 0.2521, 0.6608], ["Al", 0.8401, 0.5109, 0.9506], ["O", 0.6967, 0.945, 0.8836], ["O", 0.5898, 0.6008, 0.8108], ["N", 0.9942, 0.1796, 0.9075], ["O", 0.9877, 0.511, 0.9653], ["N", 0.8648, 0.4842, 0.9151], ["Al", 0.664, 0.1824, 0.9477], ["Al", 0.2219, 0.8565, 0.8245], ["Al", 0.2014, 0.5979, 0.6976], ["N", 0.6881, 0.1768, 0.91], ["O", 0.1365, 0.843, 0.6177], ["Al", 0.3451, 0.5045, 0.9482], ["O", 0.1948, 0.748, 0.6859], ["La", 0.0975, 0.5308, 0.8048], ["O", 0.5211, 0.0226, 0.9608], ["O", 0.7775, 0.7165, 0.8611], ["N", 0.974, 0.0448, 0.8299], ["La", 0.2956, 0.0157, 0.6771], ["O", 0.82, 0.6599, 0.619], ["N", 0.7334, 0.4083, 0.8608], ["O", 0.9816, 0.8181, 0.6673], ["O", 0.1596, 0.8385, 0.9656], ["O", 0.525, 0.4933, 0.7512], ["N", 0.6639, 0.0147, 0.6059], ["La", 0.9142, 0.9706, 0.6859], ["La", 0.7983, 0.0047, 0.9305], ["La", 0.2476, 0.7192, 0.6387], ["N", 0.791, 0.3957, 0.7458], ["La", 0.5183, 0.7727, 0.8131], ["O", 0.3437, 0.6526, 0.961], ["Al", 0.1129, 0.9854, 0.7429], ["O", 0.1742, 0.3688, 0.8464], ["N", 0.4935, 0.173, 0.7618], ["Al", 0.7337, 0.285, 0.8356], ["La", 0.9665, 0.667, 0.885], ["O", 0.9345, 0.9414, 0.6182], ["N", 0.7318, 0.2091, 0.6606], ["La", 0.311, 0.3704, 0.6521], ["O", 0.2457, 0.5409, 0.6665], ["Al", 0.6517, 0.9389, 0.7576], ["Al", 0.0248, 0.8442, 0.9473], ["La", 0.5574, 0.3243, 0.7226], ["La", 0.883, 0.8098, 0.8181], ["N", 0.0189, 0.4647, 0.704], ["Al", 0.4105, 0.9956, 0.7471], ["N", 0.7444, 0.8787, 0.7839], ["O", 0.3664, 0.2176, 0.9593], ["La", 0.9781, 0.3415, 0.6564], ["O", 0.557, 0.37, 0.9096], ["N", 0.4004, 0.9375, 0.8904], ["O", 0.3288, 0.0401, 0.815], ["N", 0.8443, 0.6791, 0.9591], ["N", 0.0583, 0.7441, 0.8045], ["O", 0.8199, 0.1856, 0.9616], ["Al", 0.6853, 0.2533, 0.7701], ["O", 0.0584, 0.2099, 0.6804], ["La", 0.1696, 0.2982, 0.724], ["La", 0.3137, 0.8291, 0.9332], ["La", 0.0254, 0.3987, 0.9281], ["O", 0.4049, 0.692, 0.6133], ["O", 0.2923, 0.7361, 0.8274], ["N", 0.9543, 0.8003, 0.7464]]}, "structure_after_r2scan": {"lattice_angstrom": [[9.567, 5.524, 0.0], [-9.567, 5.524, 0.0], [0.0, 0.0, 48.447]], "sites_fractional": [["Ga", 0.9971, 0.4954, 0.5835], ["Ga", 0.1612, 0.8307, 0.5798], ["Ga", 0.9908, 0.9895, 0.5815], ["Ga", 0.1554, 0.3245, 0.5825], ["Ga", 0.3388, 0.6621, 0.5777], ["Ga", 0.3343, 0.1626, 0.5738], ["Ga", 0.4943, 0.496, 0.582], ["Ga", 0.6656, 0.8429, 0.5725], ["Ga", 0.5197, 0.9996, 0.5784], ["Ga", 0.6575, 0.3183, 0.5776], ["Ga", 0.8267, 0.6594, 0.5804], ["Ga", 0.8117, 0.1473, 0.5798], ["N", 0.1664, 0.6637, 0.5677], ["N", 0.3385, 0.9951, 0.568], ["N", 0.162, 0.1574, 0.5679], ["N", 0.3259, 0.4877, 0.5666], ["N", 0.4945, 0.8282, 0.5621], ["N", 0.4971, 0.3337, 0.5657], ["N", 0.6615, 0.6652, 0.5668], ["N", 0.8394, 0.0005, 0.5638], ["N", 0.6657, 0.1669, 0.5615], ["N", 0.8279, 0.4929, 0.5679], ["N", 0.9946, 0.8266, 0.5659], ["N", 0.9882, 0.3236, 0.5685], ["Ga", 0.1661, 0.6656, 0.5267], ["Ga", 0.3344, 0.9976, 0.5258], ["Ga", 0.164, 0.1659, 0.5262], ["Ga", 0.3324, 0.4976, 0.5264], ["Ga", 0.4983, 0.8328, 0.5233], ["Ga", 0.5011, 0.3352, 0.5251], ["Ga", 0.6661, 0.665, 0.5259], ["Ga", 0.8358, 0.0021, 0.5244], ["Ga", 0.6674, 0.1671, 0.5235], ["Ga", 0.8337, 0.4991, 0.5268], ["Ga", 0.9987, 0.8327, 0.526], ["Ga", 0.9976, 0.3322, 0.5274], ["N", 0.0, 0.5, 0.5123], ["N", 0.1667, 0.8333, 0.5123], ["N", 0.0, 0.0, 0.5123], ["N", 0.1667, 0.3333, 0.5123], ["N", 0.3333, 0.6667, 0.5123], ["N", 0.3333, 0.1667, 0.5123], ["N", 0.5, 0.5, 0.5123], ["N", 0.6667, 0.8333, 0.5123], ["N", 0.5, 0.0, 0.5123], ["N", 0.6667, 0.3333, 0.5123], ["N", 0.8333, 0.6667, 0.5123], ["N", 0.8333, 0.1667, 0.5123], ["Ga", 0.0, 0.5, 0.4719], ["Ga", 0.1667, 0.8333, 0.4719], ["Ga", 0.0, 0.0, 0.4719], ["Ga", 0.1667, 0.3333, 0.4719], ["Ga", 0.3333, 0.6667, 0.4719], ["Ga", 0.3333, 0.1667, 0.4719], ["Ga", 0.5, 0.5, 0.4719], ["Ga", 0.6667, 0.8333, 0.4719], ["Ga", 0.5, 0.0, 0.4719], ["Ga", 0.6667, 0.3333, 0.4719], ["Ga", 0.8333, 0.6667, 0.4719], ["Ga", 0.8333, 0.1667, 0.4719], ["N", 0.1667, 0.6667, 0.4587], ["N", 0.3333, 1.0, 0.4587], ["N", 0.1667, 0.1667, 0.4587], ["N", 0.3333, 0.5, 0.4587], ["N", 0.5, 0.8333, 0.4587], ["N", 0.5, 0.3333, 0.4587], ["N", 0.6667, 0.6667, 0.4587], ["N", 0.8333, 1.0, 0.4587], ["N", 0.6667, 0.1667, 0.4587], ["N", 0.8333, 0.5, 0.4587], ["N", 0.0, 0.8333, 0.4587], ["N", 1.0, 0.3333, 0.4587], ["Ga", 0.1667, 0.6667, 0.4183], ["Ga", 0.3333, 1.0, 0.4183], ["Ga", 0.1667, 0.1667, 0.4183], ["Ga", 0.3333, 0.5, 0.4183], ["Ga", 0.5, 0.8333, 0.4183], ["Ga", 0.5, 0.3333, 0.4183], ["Ga", 0.6667, 0.6667, 0.4183], ["Ga", 0.8333, 1.0, 0.4183], ["Ga", 0.6667, 0.1667, 0.4183], ["Ga", 0.8333, 0.5, 0.4183], ["Ga", 0.0, 0.8333, 0.4183], ["Ga", 1.0, 0.3333, 0.4183], ["N", 0.0, 0.5, 0.4051], ["N", 0.1667, 0.8333, 0.4051], ["N", 0.0, 0.0, 0.4051], ["N", 0.1667, 0.3333, 0.4051], ["N", 0.3333, 0.6667, 0.4051], ["N", 0.3333, 0.1667, 0.4051], ["N", 0.5, 0.5, 0.4051], ["N", 0.6667, 0.8333, 0.4051], ["N", 0.5, 0.0, 0.4051], ["N", 0.6667, 0.3333, 0.4051], ["N", 0.8333, 0.6667, 0.4051], ["N", 0.8333, 0.1667, 0.4051], ["Ga", 0.0, 0.5, 0.3647], ["Ga", 0.1667, 0.8333, 0.3647], ["Ga", 0.0, 0.0, 0.3647], ["Ga", 0.1667, 0.3333, 0.3647], ["Ga", 0.3333, 0.6667, 0.3647], ["Ga", 0.3333, 0.1667, 0.3647], ["Ga", 0.5, 0.5, 0.3647], ["Ga", 0.6667, 0.8333, 0.3647], ["Ga", 0.5, 0.0, 0.3647], ["Ga", 0.6667, 0.3333, 0.3647], ["Ga", 0.8333, 0.6667, 0.3647], ["Ga", 0.8333, 0.1667, 0.3647], ["N", 0.1667, 0.6667, 0.3515], ["N", 0.3333, 1.0, 0.3515], ["N", 0.1667, 0.1667, 0.3515], ["N", 0.3333, 0.5, 0.3515], ["N", 0.5, 0.8333, 0.3515], ["N", 0.5, 0.3333, 0.3515], ["N", 0.6667, 0.6667, 0.3515], ["N", 0.8333, 1.0, 0.3515], ["N", 0.6667, 0.1667, 0.3515], ["N", 0.8333, 0.5, 0.3515], ["N", 0.0, 0.8333, 0.3515], ["N", 1.0, 0.3333, 0.3515], ["H", 0.3333, 1.0, 0.3304], ["H", 0.1667, 0.1667, 0.3304], ["H", 0.3333, 0.5, 0.3304], ["H", 0.5, 0.8333, 0.3304], ["H", 0.6667, 0.6667, 0.3304], ["H", 0.6667, 0.1667, 0.3304], ["H", 0.8333, 0.5, 0.3304], ["H", 0.0, 0.8333, 0.3304], ["H", 1.0, 0.3333, 0.3304], ["Ga", 0.0033, 0.5055, 0.0019], ["Ga", 0.169, 0.8376, 0.0027], ["Ga", 0.0022, 0.0031, 0.9982], ["Ga", 0.1694, 0.3367, 0.9996], ["Ga", 0.3372, 0.6703, 0.9995], ["Ga", 0.338, 0.1739, 0.9978], ["Ga", 0.505, 0.5048, 0.0023], ["Ga", 0.6684, 0.8376, 0.001], ["Ga", 0.5039, 0.0066, 0.999], ["Ga", 0.6701, 0.3389, 0.001], ["Ga", 0.8395, 0.674, 0.9997], ["Ga", 0.8345, 0.1739, 0.9999], ["N", 0.1729, 0.6707, 0.0139], ["N", 0.3384, 0.0086, 0.0127], ["N", 0.1691, 0.1691, 0.0119], ["N", 0.3376, 0.5038, 0.0132], ["N", 0.5013, 0.8383, 0.0129], ["N", 0.5016, 0.3376, 0.0136], ["N", 0.6704, 0.6702, 0.0137], ["N", 0.8375, 0.0066, 0.0124], ["N", 0.6685, 0.1712, 0.0139], ["N", 0.8358, 0.5065, 0.0143], ["N", 0.0013, 0.8393, 0.0141], ["N", 0.0038, 0.3368, 0.0132], ["Ga", 0.1678, 0.667, 0.0539], ["Ga", 0.3351, 0.0023, 0.0531], ["Ga", 0.167, 0.1664, 0.0526], ["Ga", 0.3335, 0.5005, 0.0536], ["Ga", 0.4998, 0.8342, 0.0532], ["Ga", 0.4998, 0.3332, 0.0537], ["Ga", 0.6677, 0.667, 0.0539], ["Ga", 0.8348, 0.0014, 0.053], ["Ga", 0.6667, 0.1669, 0.0537], ["Ga", 0.8333, 0.501, 0.0539], ["Ga", 0.9994, 0.8341, 0.0538], ["Ga", 0.0003, 0.3333, 0.0535], ["N", 0.0, 0.5, 0.0668], ["N", 0.1667, 0.8333, 0.0668], ["N", 0.0, 0.0, 0.0668], ["N", 0.1667, 0.3333, 0.0668], ["N", 0.3333, 0.6667, 0.0668], ["N", 0.3333, 0.1667, 0.0668], ["N", 0.5, 0.5, 0.0668], ["N", 0.6667, 0.8333, 0.0668], ["N", 0.5, 0.0, 0.0668], ["N", 0.6667, 0.3333, 0.0668], ["N", 0.8333, 0.6667, 0.0668], ["N", 0.8333, 0.1667, 0.0668], ["Ga", 0.0, 0.5, 0.1072], ["Ga", 0.1667, 0.8333, 0.1072], ["Ga", 0.0, 0.0, 0.1072], ["Ga", 0.1667, 0.3333, 0.1072], ["Ga", 0.3333, 0.6667, 0.1072], ["Ga", 0.3333, 0.1667, 0.1072], ["Ga", 0.5, 0.5, 0.1072], ["Ga", 0.6667, 0.8333, 0.1072], ["Ga", 0.5, 0.0, 0.1072], ["Ga", 0.6667, 0.3333, 0.1072], ["Ga", 0.8333, 0.6667, 0.1072], ["Ga", 0.8333, 0.1667, 0.1072], ["N", 0.1667, 0.6667, 0.1204], ["N", 0.3333, 1.0, 0.1204], ["N", 0.1667, 0.1667, 0.1204], ["N", 0.3333, 0.5, 0.1204], ["N", 0.5, 0.8333, 0.1204], ["N", 0.5, 0.3333, 0.1204], ["N", 0.6667, 0.6667, 0.1204], ["N", 0.8333, 1.0, 0.1204], ["N", 0.6667, 0.1667, 0.1204], ["N", 0.8333, 0.5, 0.1204], ["N", 0.0, 0.8333, 0.1204], ["N", 1.0, 0.3333, 0.1204], ["Ga", 0.1667, 0.6667, 0.1608], ["Ga", 0.3333, 1.0, 0.1608], ["Ga", 0.1667, 0.1667, 0.1608], ["Ga", 0.3333, 0.5, 0.1608], ["Ga", 0.5, 0.8333, 0.1608], ["Ga", 0.5, 0.3333, 0.1608], ["Ga", 0.6667, 0.6667, 0.1608], ["Ga", 0.8333, 1.0, 0.1608], ["Ga", 0.6667, 0.1667, 0.1608], ["Ga", 0.8333, 0.5, 0.1608], ["Ga", 0.0, 0.8333, 0.1608], ["Ga", 1.0, 0.3333, 0.1608], ["N", 0.0, 0.5, 0.174], ["N", 0.1667, 0.8333, 0.174], ["N", 0.0, 0.0, 0.174], ["N", 0.1667, 0.3333, 0.174], ["N", 0.3333, 0.6667, 0.174], ["N", 0.3333, 0.1667, 0.174], ["N", 0.5, 0.5, 0.174], ["N", 0.6667, 0.8333, 0.174], ["N", 0.5, 0.0, 0.174], ["N", 0.6667, 0.3333, 0.174], ["N", 0.8333, 0.6667, 0.174], ["N", 0.8333, 0.1667, 0.174], ["Ga", 0.0, 0.5, 0.2144], ["Ga", 0.1667, 0.8333, 0.2144], ["Ga", 0.0, 0.0, 0.2144], ["Ga", 0.1667, 0.3333, 0.2144], ["Ga", 0.3333, 0.6667, 0.2144], ["Ga", 0.3333, 0.1667, 0.2144], ["Ga", 0.5, 0.5, 0.2144], ["Ga", 0.6667, 0.8333, 0.2144], ["Ga", 0.5, 0.0, 0.2144], ["Ga", 0.6667, 0.3333, 0.2144], ["Ga", 0.8333, 0.6667, 0.2144], ["Ga", 0.8333, 0.1667, 0.2144], ["N", 0.1667, 0.6667, 0.2276], ["N", 0.3333, 1.0, 0.2276], ["N", 0.1667, 0.1667, 0.2276], ["N", 0.3333, 0.5, 0.2276], ["N", 0.5, 0.8333, 0.2276], ["N", 0.5, 0.3333, 0.2276], ["N", 0.6667, 0.6667, 0.2276], ["N", 0.8333, 1.0, 0.2276], ["N", 0.6667, 0.1667, 0.2276], ["N", 0.8333, 0.5, 0.2276], ["N", 0.0, 0.8333, 0.2276], ["N", 1.0, 0.3333, 0.2276], ["H", 0.3333, 1.0, 0.2487], ["H", 0.1667, 0.1667, 0.2487], ["H", 0.3333, 0.5, 0.2487], ["H", 0.5, 0.8333, 0.2487], ["H", 0.6667, 0.6667, 0.2487], ["H", 0.6667, 0.1667, 0.2487], ["H", 0.8333, 0.5, 0.2487], ["H", 0.0, 0.8333, 0.2487], ["H", 1.0, 0.3333, 0.2487], ["N", 0.456, 0.8614, 0.7599], ["La", 0.207, 0.1658, 0.8367], ["Al", 0.6723, 0.7749, 0.8801], ["Al", 0.3127, 0.677, 0.7555], ["O", 0.0047, 0.9908, 0.9593], ["O", 0.5938, 0.2352, 0.6119], ["O", 0.6649, 0.1175, 0.8506], ["O", 0.5163, 0.6765, 0.8614], ["La", 0.6562, 0.4076, 0.6473], ["Al", 0.2491, 0.9694, 0.8843], ["O", 0.1462, 0.8767, 0.8553], ["O", 0.1423, 0.0526, 0.7096], ["O", 0.3537, 0.58, 0.7828], ["O", 0.7215, 0.1204, 0.7672], ["La", 0.6406, 0.7709, 0.63], ["La", 0.5701, 0.4766, 0.8517], ["N", 0.6712, 0.3477, 0.9618], ["O", 0.7005, 0.5296, 0.6914], ["La", 0.5435, 0.6339, 0.7101], ["O", 0.0846, 0.1129, 0.7603], ["Al", 0.6989, 0.3493, 0.8982], ["N", 0.1102, 0.8861, 0.9131], ["Al", 0.4645, 0.4926, 0.7849], ["O", 0.3045, 0.4661, 0.9136], ["O", 0.6724, 0.8187, 0.9639], ["O", 0.0184, 0.5146, 0.621], ["La", 0.9318, 0.6349, 0.7064], ["O", 0.4026, 0.3272, 0.8038], ["O", 0.3218, 0.6099, 0.7228], ["O", 0.3739, 0.3974, 0.7008], ["O", 0.6936, 0.7357, 0.9139], ["O", 0.1457, 0.6165, 0.9005], ["O", 0.0409, 0.3507, 0.7613], ["La", 0.9271, 0.1486, 0.7887], ["O", 0.8957, 0.3215, 0.822], ["La", 0.1906, 0.1755, 0.9219], ["O", 0.5122, 0.4922, 0.6201], ["La", 0.6161, 0.0154, 0.6915], ["Al", 0.6107, 0.1049, 0.6325], ["O", 0.2753, 0.1422, 0.8798], ["Al", 0.5216, 0.3516, 0.9459], ["O", 0.4562, 0.9672, 0.649], ["La", 0.9098, 0.1701, 0.8617], ["O", 0.2241, 0.9282, 0.7548], ["La", 0.2806, 0.5705, 0.8725], ["O", 0.5151, 0.5155, 0.9586], ["Al", 0.9743, 0.4427, 0.7422], ["N", 0.7416, 0.9129, 0.7267], ["Al", 0.8187, 0.8528, 0.7529], ["N", 0.1193, 0.6264, 0.7568], ["N", 0.4492, 0.0505, 0.7102], ["O", 0.191, 0.3591, 0.9618], ["Al", 0.5863, 0.0407, 0.8833], ["O", 0.6339, 0.2771, 0.8054], ["O", 0.138, 0.3054, 0.6196], ["Al", 0.6827, 0.6833, 0.9477], ["Al", 0.0804, 0.7632, 0.7676], ["Al", 0.9734, 0.8111, 0.6312], ["N", 0.6465, 0.8068, 0.672], ["Al", 0.4495, 0.1935, 0.7963], ["O", 0.4354, 0.2515, 0.6614], ["Al", 0.8382, 0.5116, 0.9501], ["O", 0.6929, 0.9444, 0.884], ["O", 0.5865, 0.6044, 0.8103], ["N", 0.9948, 0.1805, 0.9075], ["O", 0.9846, 0.5093, 0.9649], ["N", 0.8599, 0.487, 0.9145], ["Al", 0.6614, 0.1815, 0.9475], ["Al", 0.219, 0.8579, 0.8244], ["Al", 0.1983, 0.5965, 0.6978], ["N", 0.6884, 0.179, 0.91], ["O", 0.1366, 0.8411, 0.6177], ["Al", 0.3422, 0.506, 0.948], ["O", 0.1927, 0.7459, 0.686], ["La", 0.0925, 0.5311, 0.8044], ["O", 0.5179, 0.0232, 0.9609], ["O", 0.7756, 0.7187, 0.8613], ["N", 0.968, 0.0438, 0.83], ["La", 0.2909, 0.0117, 0.6776], ["O", 0.8218, 0.6582, 0.6189], ["N", 0.7227, 0.4045, 0.8608], ["O", 0.9803, 0.8171, 0.6674], ["O", 0.1567, 0.8381, 0.9657], ["O", 0.5199, 0.4952, 0.7511], ["N", 0.6643, 0.0152, 0.606], ["La", 0.9125, 0.9678, 0.6868], ["La", 0.799, 0.0068, 0.9299], ["La", 0.2488, 0.7192, 0.6392], ["N", 0.7911, 0.4024, 0.7455], ["La", 0.5148, 0.7765, 0.8128], ["O", 0.344, 0.6547, 0.9612], ["Al", 0.1118, 0.9889, 0.7433], ["O", 0.1681, 0.3675, 0.8466], ["N", 0.4907, 0.1762, 0.7612], ["Al", 0.7279, 0.2847, 0.8353], ["La", 0.9621, 0.6725, 0.8847], ["O", 0.9383, 0.9414, 0.6181], ["N", 0.7292, 0.213, 0.6604], ["La", 0.3104, 0.3703, 0.6524], ["O", 0.2465, 0.5408, 0.6671], ["Al", 0.6486, 0.9423, 0.7577], ["Al", 0.0241, 0.8464, 0.9472], ["La", 0.5482, 0.3231, 0.7216], ["La", 0.8753, 0.8066, 0.8174], ["N", 0.0175, 0.4613, 0.7044], ["Al", 0.4076, 0.9971, 0.7473], ["N", 0.7419, 0.8832, 0.7837], ["O", 0.3637, 0.2188, 0.9601], ["La", 0.9759, 0.3425, 0.6572], ["O", 0.5514, 0.3664, 0.9106], ["N", 0.3989, 0.942, 0.8909], ["O", 0.327, 0.0421, 0.8147], ["N", 0.843, 0.6797, 0.9592], ["N", 0.0548, 0.745, 0.8048], ["O", 0.816, 0.1831, 0.9619], ["Al", 0.6831, 0.2587, 0.7694], ["O", 0.0519, 0.2075, 0.6807], ["La", 0.1651, 0.3, 0.7242], ["La", 0.3071, 0.8265, 0.9321], ["La", 0.0203, 0.3982, 0.9267], ["O", 0.4029, 0.6901, 0.6133], ["O", 0.2886, 0.7374, 0.8278], ["N", 0.9521, 0.8057, 0.7471]]}, "definitions": "The barrier for holes is the channel's valence edge less the insulator's, and that for electrons is the insulator's conduction edge less the channel's. By our own rule, the glass's valence edge passes over one filled level for every 20 anions, which in oxides usually puts it 0.2 to 0.7 eV under the highest, and with nitrogen can put it further. Its conduction edge passes over up to as many empty levels that are spread over fewer than ten atoms.", "run_times": ["r²SCAN and HSE06 on the channel's crystal (4 atoms): 11 s on 16 vCPUs (Intel Xeon).", "melt, quench and vibrations of the glass with PET-MAD, 6 runs (106 atoms): 1,598 to 2,016 s each on 4 vCPUs (AMD EPYC).", "r²SCAN relaxation of the glass in the DFT code, 6 runs (106 atoms): 234 to 486 s each on 16 vCPUs (AMD EPYC).", "levels of the glass in the DFT code, once with HSE06 and twice with dielectric-dependent PBE0, 6 runs (106 atoms): 245 to 659 s each on 16 vCPUs (AMD EPYC, Intel Xeon).", "melt and quench of the insulator on the channel with PET-MAD, 10 runs (291 atoms): 1,149 to 1,602 s each on 16 vCPUs (AMD EPYC).", "r²SCAN relaxation of the stack in the DFT code, 10 runs (381 atoms): 429 to 1,952 s each on 16 vCPUs (AMD EPYC, Intel Xeon)."]}